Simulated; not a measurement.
{"formula": "KLiPaCl6", "space_group": "P-31c", "property": "magnetic ground state among collinear orders", "method": {"name": "r²SCAN+rVV10", "program": "dft", "known_error": "On compounds of Ce, Yb and the actinides in our tests, it told rightly whether a magnet has a net moment or is an antiferromagnet in 29 of 41, and gave moments to 30 of 43 that have no magnetic order. Its competing phases and elements may have used any of our builds. Put on one zero, their energies agreed within 0.13 meV per atom in nine of ten, but about one magnetic run in fifty ended in another state."}, "notes": ["The moments are spins alone, and a site's is that within a sphere whose radius is about 0.4 of its atom's shortest bond.", "The values with spin–orbit coupling rest on a further run, with no atom moved and the spins started along c. All the others leave it out.", "Few compounds of Pa have been made, so a missing competing phase is likelier than usual.", "A partly filled 5f shell has several states in r²SCAN, and a calculation can end in one that is up to 0.1 eV per atom above the lowest, with another gap and another ranking of the magnetic orders.", "The moments on protactinium are the spins alone, without the orbital moment, which opposes the spin and is usually as large or larger. The real moments on protactinium, and their order, may be quite different, or they may vanish.", "r²SCAN puts the filled 5f levels of protactinium too high and the empty ones too low, so the real gap may be much wider than r²SCAN's, as it was by 1.5 to 2 eV in our tests of three dioxides.", "With spin–orbit coupling a gap in r²SCAN+rVV10 is usually too narrow, so it needn't be nearer the real one than the gap without."], "caution": "Some of these results are doubtful; see the notes after them.", "structure": {"cell": {"a": 6.745, "c": 13.331}, "sites": [["K", "2b", 0, 0, 0], ["Li", "2c", "1/3", "2/3", 0.25], ["Pa", "2d", "2/3", "1/3", 0.25], ["Cl", "12i", 0.0083, 0.3702, 0.1378]], "relaxed_in": "r²SCAN+rVV10", "starting_structure": "a calculated one from the Alexandria database"}, "values": {"magnetic_order": "ferromagnetic", "kind_of_order_is_decided_in_this_method": false, "net_moment_μB_per_formula_unit": 1.0, "magnetisation_T": 0.044, "site_moments_μB": {"Pa": 0.93}, "with_spin_orbit": {"sizes_of_spin_moments_μB": {"Pa": 0.86}, "net_spin_moment_μB_per_formula_unit": 0.93}, "without_it_on_the_same_k_points": {"sizes_of_spin_moments_μB": {"Pa": 0.93}, "net_spin_moment_μB_per_formula_unit": 1.0}, "list_of_orders": [{"order": "parallel spins", "energy_meV_per_magnetic_atom": 0}, {"order": "spins opposed in none of the Pa–Pa pairs at 6.74 Å and half at 7.72 Å", "energy_meV_per_magnetic_atom": 0.0}, {"order": "spins opposed in none of the Pa–Pa pairs at 6.74 Å and all at 7.72 Å", "energy_meV_per_magnetic_atom": 0.0}, {"order": "spins opposed in 2/3 of the Pa–Pa pairs at 6.74 Å and 1/3 at 7.72 Å", "energy_meV_per_magnetic_atom": 0.1}]}, "ground_state": {"method": "r²SCAN+rVV10", "program": "dft", "energy_above_hull_meV_per_atom": 10}, "notes_on_the_results": {"notes": ["By their coarse meshes of k-points, the list's energies can be several meV off.", "The lowest orders that were compared lie within 1 meV per magnetic atom of each other, so in this method the crystal would order only below about 10 K, if at all, unless other pairs of spins couple more strongly.", "The magnetic order is undecided, since the lowest states are too close to rank with confidence. One of them has opposed spins and no net moment, and the values are for another.", "This is the lowest state found from seven collinear starts. The list's distances and energies, per Pa, are from rougher runs with fewer k-points, on the structure relaxed from parallel spins. The list leaves out further states, from +0.1 up."]}}